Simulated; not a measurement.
{"formula": "Ce2PrPm3N6", "space_group": "C2/m", "property": "magnetic ground state among collinear orders", "method": {"name": "r²SCAN", "program": "our DFT code", "known_error": "On compounds of Ce, Yb and the actinides in our tests, it told rightly whether a magnet has a net moment or is an antiferromagnet in 29 of 41, and gave moments to 30 of 43 that have no magnetic order. Its competing phases and elements may have used any of our builds. Put on one zero, their energies agreed within 0.13 meV per atom in nine of ten, but about one magnetic run in fifty ended in another state."}, "notes": ["The moments are spins alone, and a site's is that within a sphere whose radius is about 0.4 of its atom's shortest bond.", "Pr and Pm are calculated as trivalent, with their 4f electrons held in the core, so those moments and levels are left out. Their PAW files are pslibrary's, regenerated with an added f projector that was set by agreement with VASP.", "r²SCAN leaves the 4f electron of trivalent Ce at the Fermi level, which can make an insulator a metal. A partly filled 4f shell has several states in r²SCAN, and a calculation can end in one that is up to 0.1 eV per atom above the lowest.", "r²SCAN can give a metal moments that are too large, or that the real one lacks, and can choose the wrong order.", "The moment on Ce is the spin alone, without the orbital moment, which opposes the spin and is usually larger."], "caution": "Some of these results are doubtful; see the notes after them.", "structure": {"cell": {"a": 6.252, "b": 10.828, "c": 6.252, "beta": 109.49}, "sites": [["Ce", "4g", 0, 0.3333, 0], ["Pr", "2a", 0, 0, 0], ["Pm", "2d", 0, 0.5, 0.5], ["Pm", "4h", 0, 0.1672, 0.5], ["N", "4i", 0.2615, 0, 0.7539], ["N", "8j", 0.2464, 0.3282, 0.7544]], "relaxed_in": "r²SCAN", "starting_structure": "a calculated one from the Alexandria database"}, "values": {"magnetic_order_without_the_4f_moments_of_Pr_and_Pm": "antiferromagnetic", "kind_of_order_is_decided_in_this_method": false, "net_moment_without_the_4f_moments_of_Pr_and_Pm_μB_per_formula_unit": 0.0, "site_moments_without_the_4f_moments_of_Pr_and_Pm_μB": {"Ce": [0.45, -0.45]}, "list_of_orders": [{"order": "the ground state's order (spins opposed in none of the Ce–Ce pairs at 3.61 Å and 2/5 at 6.25 Å)", "energy_meV_per_magnetic_atom": -2.9}, {"order": "parallel spins", "energy_meV_per_magnetic_atom": 0}, {"order": "spins opposed in 1/3 of the Ce–Ce pairs at 3.61 Å and 2/5 at 6.25 Å", "energy_meV_per_magnetic_atom": 6.3}, {"order": "spins opposed in 1/3 of the Ce–Ce pairs at 3.61 Å and 7/10 at 6.25 Å", "energy_meV_per_magnetic_atom": 6.5}, {"order": "spins opposed in all of the Ce–Ce pairs at 3.61 Å and 1/5 at 6.25 Å", "energy_meV_per_magnetic_atom": 23}]}, "ground_state": {"method": "r²SCAN", "program": "our DFT code", "energy_above_hull_meV_per_atom": 0}, "notes_on_the_results": {"notes": ["By their coarse meshes of k-points, the list's energies can be several meV off.", "The magnetic order is undecided, since the lowest states are too close to rank with confidence. One of them has a net moment of 1.1 μB per formula unit, and the values are for another. Spins are parallel out to 3.61 Å, and opposed in 2/5 of the Ce–Ce pairs at 6.25 Å and in 4/7 at 7.22 Å. The spins form alternating (001) layers, 5.9 Å apart.", "This is the lowest state found from 14 collinear starts. The list's distances and energies, per Ce, are from rougher runs with fewer k-points, on the structure relaxed from parallel spins. With the full k-points, and relaxed only where that promised a gain, this state lies 2.7 meV per Ce below parallel spins. Relaxing this order promised next to no gain, so its structure is the one to which the parallel start relaxed. The list leaves out further states, from +7.2 up."]}}